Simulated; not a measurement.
{"formula": "Sc5SnSi2", "space_group": "I4/mcm", "property": "Mössbauer parameters", "of": {"nucleus": "119Sn"}, "method": {"name": "r²SCAN", "program": "dft", "known_error": "In our tests its isomer shifts missed 27 measured ones by 0.12 mm/s on average, and its splittings were typically a quarter off, and too large for tin(II)."}, "notes": ["The parameters are for atoms at rest. Velocities are for the γ ray of 23.87 keV. The splitting has the sign of eQVzz, for the excited level's tabulated quadrupole moment Q of −132 mb (Stone, IAEA, INDC(NDS)-0833, 2021).", "The hyperfine field rests on the calculated magnetic order, leaves out its orbital and dipolar parts, and isn't given as a value. At Sb in Pd₂MnSb it was 15% too large (Phys. Rev. C 13, OSTI 7362589).", "The isomer shift is against CaSnO₃ or SnO₂, from the density at the nucleus by a straight line that is fitted to the measured shifts of 27 sites. How well it ranks similar crystals hasn't been tested.", "Spin–orbit coupling is left out, which can move the gradients at and beside Sn. In our tests it moved some heavy elements' by next to nothing, and Bi's in Bi₂Se₃ by over half.", "The gradients are those of the magnetic state, whose order, uneven filling of the orbitals or slight distortion can give a site a gradient or an asymmetry that the structure's symmetry forbids."], "caution": "The crystal's structure or ground state is in some doubt; see the notes after the results.", "values": {"sites": {"Sn": {"isomer_shift_mm_per_s": 1.69, "quadrupole_splitting_mm_per_s": -0.17, "Vzz_1e21_V_per_m2": 2.08, "asymmetry": 0, "Vzz_axis": "along c (towards a neighbouring Sc)", "contact_hyperfine_field_T": null}}}, "structure": {"cell": {"a": 7.236, "c": 12.795}, "sites": [["Sc", "4c", 0, 0, 0], ["Sc", "16l", 0.1621, 0.6621, 0.1405], ["Sn", "4a", 0, 0, 0.25], ["Si", "8h", 0.3656, 0.8656, 0]], "relaxed_in": "r²SCAN", "starting_structure": "a calculated one from the Alexandria database"}, "ground_state": {"method": "r²SCAN", "program": "dft", "energy_above_hull_meV_per_atom": 30, "magnetic_order": "ferromagnetic"}, "notes_on_the_results": {"notes": ["At Sn the calculation gives a contact hyperfine field of −9.8 T, counted as positive along the crystal's net spin moment.", "By Löwdin's projections, Sn's valence shell holds 1.41 s and 3.63 p electrons, of which the p orbital along the axis of Vzz holds 1.20 electrons, and the two across it 1.21 each on average. These counts move charge from anions to cations, so they compare only between sites with like neighbours, and to about 0.03 electron. In our tests an imbalance of under 0.2 electron followed the gradient poorly. In a few test crystals an s electron was worth about +3.6 mm/s of shift, and a p electron −0.4.", "The remaining notes are on the crystal's structure and ground state.", "DFT often gives a metal weak moments that the real one lacks, so this one's may not be real."]}, "run_times": {"this_property": ["r²SCAN single point with electric field gradients, 2 runs (16 atoms, spin-polarised): 34 s (245 k-points) and 62 s (600 k-points) on 16 vCPUs (AMD EPYC).", "r²SCAN single point (16 atoms, 245 k-points, spin-polarised): 44 s on 16 vCPUs (AMD EPYC).", "Together these used 37 vCPU-minutes."]}}